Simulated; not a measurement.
{"series": "dissociative adsorption, as the cover of the other sites changes (reaction: AsH₂C(CH₃)₃(g) → AsHC(CH₃)₃* + H*; crystal: Ge; face: (001)-2×1; at the two atoms of one dimer (bare Ge and bare Sn))", "what_changes": "the cover of the other sites", "about": "These values are gathered from the members' own records, and the series may have further members that aren't given here. A pair of members is compared in the methods that have both. The methods disagree on it if two put it in opposite orders, each by more than any stated margin, and it's otherwise too close to tell if one is within that margin. Signs are counted likewise. A percentage is null where the mean size is within the margin. Agreement between methods doesn't show that they're right.", "quantities": [{"quantity": "the barrier from the lowest earlier minimum on the surface to the saddle, in eV", "methods_and_checks": [{"for": ["H"], "about": "Plane-wave PAW DFT on slabs in the DFT code, with no zero-point terms. A learned potential proposed the structures, r²SCAN+rVV10 converged them, and any other method is a single point on those. This sort of step missed our check against measurements. Against 3 measured activation energies of hydrides' and HCl's sticking on Si(001) and Ge(001), with zero-point terms added and the lowest of our mechanisms for each, r²SCAN+rVV10 was off by 0.33 eV on average (98% of their mean size), and too low in each. On the same structures the error was 0.26 eV (77%) in HSE06-D3(BJ), 0.21 eV (62%) in rev-vdW-DF2, 0.19 eV (57%) in RPBE. An apparent activation energy of sticking is only a rough measure of the saddle's energy from the gas. RPBE has no dispersion term, so can put a state that dispersion binds, as it does a large adsorbed molecule, far too high. The methods' agreement is therefore also counted without it. A value “on a cluster” is a hybrid's on the slab, corrected to the named method on a cluster that is cut from it, and so isn't independent of that hybrid's."}, {"for": ["none"], "about": "Plane-wave PAW DFT on slabs in the DFT code, with no zero-point terms. A learned potential proposed the structures, r²SCAN+rVV10 converged them, and any other method is a single point on those. This sort of step missed our check against measurements. Against 3 measured activation energies of hydrides' and HCl's sticking on Si(001) and Ge(001), with zero-point terms added and the lowest of our mechanisms for each, r²SCAN+rVV10 was off by 0.33 eV on average (98% of their mean size), and too low in each. On the same structures the error was 0.26 eV (77%) in HSE06-D3(BJ), 0.21 eV (62%) in rev-vdW-DF2, 0.19 eV (57%) in RPBE. An apparent activation energy of sticking is only a rough measure of the saddle's energy from the gas. RPBE has no dispersion term, so can put a state that dispersion binds, as it does a large adsorbed molecule, far too high. The methods' agreement is therefore also counted without it."}], "members": [{"member": "H", "note": "Its reaction energy is for the product in which AsHC(CH₃)₃ goes to the Sn atom and H to the Ge atom, and its other values are for a path on which AsHC(CH₃)₃ goes to the Ge atom and H to the Sn atom.", "r²SCAN+rVV10": 0.8, "HSE06-D3(BJ)": 0.95, "rev-vdW-DF2": 0.82, "RPBE": 0.78, "ωB97M-V on a cluster": 1.23}, {"member": "none", "note": "Its reaction energy is for the product in which AsHC(CH₃)₃ goes to the Sn atom and H to the Ge atom, and its other values are for a path on which AsHC(CH₃)₃ goes to the Ge atom and H to the Sn atom.", "r²SCAN+rVV10": 0.9, "HSE06-D3(BJ)": 1.07, "rev-vdW-DF2": 0.9, "RPBE": 0.89}], "agreement": {"margin": 0.03, "all methods but RPBE and ωB97M-V on a cluster": {"on_each_member's_sign": {"agree": 2, "disagree": 0}, "on_each_pair's_order": {"agree": 1, "disagree": 0}}, "all methods": {"on_each_member's_sign": {"agree": 2, "disagree": 0}, "on_each_pair's_order": {"agree": 1, "disagree": 0}}, "HSE06-D3(BJ) against r²SCAN+rVV10": {"on_each_member's_sign": {"agree": 2, "disagree": 0}, "on_each_pair's_order": {"agree": 1, "disagree": 0}, "mean_difference": 0.16, "mean_absolute_difference_as_percent_of_the_mean_size": 18.8, "mean_absolute_difference_in_changes_between_members_as_percent_of_their_mean_size": 20.0}, "rev-vdW-DF2 against r²SCAN+rVV10": {"on_each_member's_sign": {"agree": 2, "disagree": 0}, "on_each_pair's_order": {"agree": 1, "disagree": 0}, "mean_difference": 0.01, "mean_absolute_difference_as_percent_of_the_mean_size": 1.2, "mean_absolute_difference_in_changes_between_members_as_percent_of_their_mean_size": 20.0}, "RPBE against r²SCAN+rVV10": {"on_each_member's_sign": {"agree": 2, "disagree": 0}, "on_each_pair's_order": {"agree": 1, "disagree": 0}, "mean_difference": -0.015, "mean_absolute_difference_as_percent_of_the_mean_size": 1.8, "mean_absolute_difference_in_changes_between_members_as_percent_of_their_mean_size": 10.0}}}, {"quantity": "the largest rise on the whole way from the reactants to the products, any desorption included, in eV", "methods_and_checks": [{"for": ["H"], "about": "Plane-wave PAW DFT on slabs in the DFT code, with no zero-point terms. A learned potential proposed the structures, r²SCAN+rVV10 converged them, and any other method is a single point on those. This sort of step missed our check against measurements. Against 3 measured activation energies of hydrides' and HCl's sticking on Si(001) and Ge(001), with zero-point terms added and the lowest of our mechanisms for each, r²SCAN+rVV10 was off by 0.33 eV on average (98% of their mean size), and too low in each. On the same structures the error was 0.26 eV (77%) in HSE06-D3(BJ), 0.21 eV (62%) in rev-vdW-DF2, 0.19 eV (57%) in RPBE. An apparent activation energy of sticking is only a rough measure of the saddle's energy from the gas. RPBE has no dispersion term, so can put a state that dispersion binds, as it does a large adsorbed molecule, far too high. The methods' agreement is therefore also counted without it. A value “on a cluster” is a hybrid's on the slab, corrected to the named method on a cluster that is cut from it, and so isn't independent of that hybrid's."}, {"for": ["none"], "about": "Plane-wave PAW DFT on slabs in the DFT code, with no zero-point terms. A learned potential proposed the structures, r²SCAN+rVV10 converged them, and any other method is a single point on those. This sort of step missed our check against measurements. Against 3 measured activation energies of hydrides' and HCl's sticking on Si(001) and Ge(001), with zero-point terms added and the lowest of our mechanisms for each, r²SCAN+rVV10 was off by 0.33 eV on average (98% of their mean size), and too low in each. On the same structures the error was 0.26 eV (77%) in HSE06-D3(BJ), 0.21 eV (62%) in rev-vdW-DF2, 0.19 eV (57%) in RPBE. An apparent activation energy of sticking is only a rough measure of the saddle's energy from the gas. RPBE has no dispersion term, so can put a state that dispersion binds, as it does a large adsorbed molecule, far too high. The methods' agreement is therefore also counted without it."}], "members": [{"member": "H", "note": "Its reaction energy is for the product in which AsHC(CH₃)₃ goes to the Sn atom and H to the Ge atom, and its other values are for a path on which AsHC(CH₃)₃ goes to the Ge atom and H to the Sn atom.", "r²SCAN+rVV10": 0.8, "HSE06-D3(BJ)": 0.95, "rev-vdW-DF2": 0.82, "RPBE": 0.78, "ωB97M-V on a cluster": 1.23}, {"member": "none", "note": "Its reaction energy is for the product in which AsHC(CH₃)₃ goes to the Sn atom and H to the Ge atom, and its other values are for a path on which AsHC(CH₃)₃ goes to the Ge atom and H to the Sn atom.", "r²SCAN+rVV10": 0.9, "HSE06-D3(BJ)": 1.07, "rev-vdW-DF2": 0.9, "RPBE": 0.89}], "agreement": {"margin": 0.03, "all methods but RPBE and ωB97M-V on a cluster": {"on_each_member's_sign": {"agree": 2, "disagree": 0}, "on_each_pair's_order": {"agree": 1, "disagree": 0}}, "all methods": {"on_each_member's_sign": {"agree": 2, "disagree": 0}, "on_each_pair's_order": {"agree": 1, "disagree": 0}}, "HSE06-D3(BJ) against r²SCAN+rVV10": {"on_each_member's_sign": {"agree": 2, "disagree": 0}, "on_each_pair's_order": {"agree": 1, "disagree": 0}, "mean_difference": 0.16, "mean_absolute_difference_as_percent_of_the_mean_size": 18.8, "mean_absolute_difference_in_changes_between_members_as_percent_of_their_mean_size": 20.0}, "rev-vdW-DF2 against r²SCAN+rVV10": {"on_each_member's_sign": {"agree": 2, "disagree": 0}, "on_each_pair's_order": {"agree": 1, "disagree": 0}, "mean_difference": 0.01, "mean_absolute_difference_as_percent_of_the_mean_size": 1.2, "mean_absolute_difference_in_changes_between_members_as_percent_of_their_mean_size": 20.0}, "RPBE against r²SCAN+rVV10": {"on_each_member's_sign": {"agree": 2, "disagree": 0}, "on_each_pair's_order": {"agree": 1, "disagree": 0}, "mean_difference": -0.015, "mean_absolute_difference_as_percent_of_the_mean_size": 1.8, "mean_absolute_difference_in_changes_between_members_as_percent_of_their_mean_size": 10.0}}}, {"quantity": "the saddle's energy from the gas, in eV", "methods_and_checks": [{"for": ["H"], "about": "Plane-wave PAW DFT on slabs in the DFT code, with no zero-point terms. A learned potential proposed the structures, r²SCAN+rVV10 converged them, and any other method is a single point on those. This sort of step missed our check against measurements. Against 3 measured activation energies of hydrides' and HCl's sticking on Si(001) and Ge(001), with zero-point terms added and the lowest of our mechanisms for each, r²SCAN+rVV10 was off by 0.33 eV on average (98% of their mean size), and too low in each. On the same structures the error was 0.26 eV (77%) in HSE06-D3(BJ), 0.21 eV (62%) in rev-vdW-DF2, 0.19 eV (57%) in RPBE. An apparent activation energy of sticking is only a rough measure of the saddle's energy from the gas. RPBE has no dispersion term, so can put a state that dispersion binds, as it does a large adsorbed molecule, far too high. The methods' agreement is therefore also counted without it. A value “on a cluster” is a hybrid's on the slab, corrected to the named method on a cluster that is cut from it, and so isn't independent of that hybrid's."}, {"for": ["none"], "about": "Plane-wave PAW DFT on slabs in the DFT code, with no zero-point terms. A learned potential proposed the structures, r²SCAN+rVV10 converged them, and any other method is a single point on those. This sort of step missed our check against measurements. Against 3 measured activation energies of hydrides' and HCl's sticking on Si(001) and Ge(001), with zero-point terms added and the lowest of our mechanisms for each, r²SCAN+rVV10 was off by 0.33 eV on average (98% of their mean size), and too low in each. On the same structures the error was 0.26 eV (77%) in HSE06-D3(BJ), 0.21 eV (62%) in rev-vdW-DF2, 0.19 eV (57%) in RPBE. An apparent activation energy of sticking is only a rough measure of the saddle's energy from the gas. RPBE has no dispersion term, so can put a state that dispersion binds, as it does a large adsorbed molecule, far too high. The methods' agreement is therefore also counted without it."}], "members": [{"member": "H", "note": "Its reaction energy is for the product in which AsHC(CH₃)₃ goes to the Sn atom and H to the Ge atom, and its other values are for a path on which AsHC(CH₃)₃ goes to the Ge atom and H to the Sn atom.", "r²SCAN+rVV10": -0.51, "HSE06-D3(BJ)": -0.57, "rev-vdW-DF2": -0.26, "RPBE": 0.52, "ωB97M-V on a cluster": -0.17}, {"member": "none", "note": "Its reaction energy is for the product in which AsHC(CH₃)₃ goes to the Sn atom and H to the Ge atom, and its other values are for a path on which AsHC(CH₃)₃ goes to the Ge atom and H to the Sn atom.", "r²SCAN+rVV10": -0.46, "HSE06-D3(BJ)": -0.5, "rev-vdW-DF2": -0.18, "RPBE": 0.59}], "agreement": {"margin": 0.03, "all methods but RPBE and ωB97M-V on a cluster": {"on_each_member's_sign": {"agree": 2, "disagree": 0}, "on_each_pair's_order": {"agree": 1, "disagree": 0}}, "all methods": {"on_each_member's_sign": {"agree": 0, "disagree": 2}, "on_each_pair's_order": {"agree": 1, "disagree": 0}}, "HSE06-D3(BJ) against r²SCAN+rVV10": {"on_each_member's_sign": {"agree": 2, "disagree": 0}, "on_each_pair's_order": {"agree": 1, "disagree": 0}, "mean_difference": -0.05, "mean_absolute_difference_as_percent_of_the_mean_size": 10.3, "mean_absolute_difference_in_changes_between_members_as_percent_of_their_mean_size": 40.0}, "rev-vdW-DF2 against r²SCAN+rVV10": {"on_each_member's_sign": {"agree": 2, "disagree": 0}, "on_each_pair's_order": {"agree": 1, "disagree": 0}, "mean_difference": 0.265, "mean_absolute_difference_as_percent_of_the_mean_size": 54.6, "mean_absolute_difference_in_changes_between_members_as_percent_of_their_mean_size": 60.0}, "RPBE against r²SCAN+rVV10": {"on_each_member's_sign": {"agree": 0, "disagree": 2}, "on_each_pair's_order": {"agree": 1, "disagree": 0}, "mean_difference": 1.04, "mean_absolute_difference_as_percent_of_the_mean_size": 214.4, "mean_absolute_difference_in_changes_between_members_as_percent_of_their_mean_size": 40.0}}}, {"quantity": "the adsorption energy, in eV", "methods_and_checks": [{"for": ["H"], "about": "Plane-wave PAW DFT on slabs in the DFT code, with no zero-point terms. A learned potential proposed the structures, r²SCAN+rVV10 converged them, and any other method is a single point on those. This sort of step missed our check against measurements. Against 3 measured activation energies of hydrides' and HCl's sticking on Si(001) and Ge(001), with zero-point terms added and the lowest of our mechanisms for each, r²SCAN+rVV10 was off by 0.33 eV on average (98% of their mean size), and too low in each. On the same structures the error was 0.26 eV (77%) in HSE06-D3(BJ), 0.21 eV (62%) in rev-vdW-DF2, 0.19 eV (57%) in RPBE. An apparent activation energy of sticking is only a rough measure of the saddle's energy from the gas. RPBE has no dispersion term, so can put a state that dispersion binds, as it does a large adsorbed molecule, far too high. The methods' agreement is therefore also counted without it. A value “on a cluster” is a hybrid's on the slab, corrected to the named method on a cluster that is cut from it, and so isn't independent of that hybrid's."}, {"for": ["none"], "about": "Plane-wave PAW DFT on slabs in the DFT code, with no zero-point terms. A learned potential proposed the structures, r²SCAN+rVV10 converged them, and any other method is a single point on those. This sort of step missed our check against measurements. Against 3 measured activation energies of hydrides' and HCl's sticking on Si(001) and Ge(001), with zero-point terms added and the lowest of our mechanisms for each, r²SCAN+rVV10 was off by 0.33 eV on average (98% of their mean size), and too low in each. On the same structures the error was 0.26 eV (77%) in HSE06-D3(BJ), 0.21 eV (62%) in rev-vdW-DF2, 0.19 eV (57%) in RPBE. An apparent activation energy of sticking is only a rough measure of the saddle's energy from the gas. RPBE has no dispersion term, so can put a state that dispersion binds, as it does a large adsorbed molecule, far too high. The methods' agreement is therefore also counted without it."}], "members": [{"member": "H", "note": "Its reaction energy is for the product in which AsHC(CH₃)₃ goes to the Sn atom and H to the Ge atom, and its other values are for a path on which AsHC(CH₃)₃ goes to the Ge atom and H to the Sn atom.", "r²SCAN+rVV10": -1.31, "HSE06-D3(BJ)": -1.52, "rev-vdW-DF2": -1.08, "RPBE": -0.26, "ωB97M-V on a cluster": -1.4}, {"member": "none", "note": "Its reaction energy is for the product in which AsHC(CH₃)₃ goes to the Sn atom and H to the Ge atom, and its other values are for a path on which AsHC(CH₃)₃ goes to the Ge atom and H to the Sn atom.", "r²SCAN+rVV10": -1.36, "HSE06-D3(BJ)": -1.57, "rev-vdW-DF2": -1.07, "RPBE": -0.29}], "agreement": {"margin": 0.03, "all methods but RPBE and ωB97M-V on a cluster": {"on_each_member's_sign": {"agree": 2, "disagree": 0}, "on_each_pair's_order": {"agree": 0, "disagree": 0, "too_close_to_tell": 1}}, "all methods": {"on_each_member's_sign": {"agree": 2, "disagree": 0}, "on_each_pair's_order": {"agree": 0, "disagree": 0, "too_close_to_tell": 1}}, "HSE06-D3(BJ) against r²SCAN+rVV10": {"on_each_member's_sign": {"agree": 2, "disagree": 0}, "on_each_pair's_order": {"agree": 1, "disagree": 0}, "mean_difference": -0.21, "mean_absolute_difference_as_percent_of_the_mean_size": 15.7, "mean_absolute_difference_in_changes_between_members_as_percent_of_their_mean_size": 0.0}, "rev-vdW-DF2 against r²SCAN+rVV10": {"on_each_member's_sign": {"agree": 2, "disagree": 0}, "on_each_pair's_order": {"agree": 0, "disagree": 0, "too_close_to_tell": 1}, "mean_difference": 0.26, "mean_absolute_difference_as_percent_of_the_mean_size": 19.5, "mean_absolute_difference_in_changes_between_members_as_percent_of_their_mean_size": 120.0}, "RPBE against r²SCAN+rVV10": {"on_each_member's_sign": {"agree": 2, "disagree": 0}, "on_each_pair's_order": {"agree": 0, "disagree": 0, "too_close_to_tell": 1}, "mean_difference": 1.06, "mean_absolute_difference_as_percent_of_the_mean_size": 79.4, "mean_absolute_difference_in_changes_between_members_as_percent_of_their_mean_size": 40.0}}}, {"quantity": "the reaction energy, in eV", "methods_and_checks": [{"for": ["H"], "about": "Plane-wave PAW DFT on slabs in the DFT code, with no zero-point terms. A learned potential proposed the structures, r²SCAN+rVV10 converged them, and any other method is a single point on those. This sort of step missed our check against measurements. Against 3 measured activation energies of hydrides' and HCl's sticking on Si(001) and Ge(001), with zero-point terms added and the lowest of our mechanisms for each, r²SCAN+rVV10 was off by 0.33 eV on average (98% of their mean size), and too low in each. On the same structures the error was 0.26 eV (77%) in HSE06-D3(BJ), 0.21 eV (62%) in rev-vdW-DF2, 0.19 eV (57%) in RPBE. An apparent activation energy of sticking is only a rough measure of the saddle's energy from the gas. RPBE has no dispersion term, so can put a state that dispersion binds, as it does a large adsorbed molecule, far too high. The methods' agreement is therefore also counted without it. A value “on a cluster” is a hybrid's on the slab, corrected to the named method on a cluster that is cut from it, and so isn't independent of that hybrid's."}, {"for": ["none"], "about": "Plane-wave PAW DFT on slabs in the DFT code, with no zero-point terms. A learned potential proposed the structures, r²SCAN+rVV10 converged them, and any other method is a single point on those. This sort of step missed our check against measurements. Against 3 measured activation energies of hydrides' and HCl's sticking on Si(001) and Ge(001), with zero-point terms added and the lowest of our mechanisms for each, r²SCAN+rVV10 was off by 0.33 eV on average (98% of their mean size), and too low in each. On the same structures the error was 0.26 eV (77%) in HSE06-D3(BJ), 0.21 eV (62%) in rev-vdW-DF2, 0.19 eV (57%) in RPBE. An apparent activation energy of sticking is only a rough measure of the saddle's energy from the gas. RPBE has no dispersion term, so can put a state that dispersion binds, as it does a large adsorbed molecule, far too high. The methods' agreement is therefore also counted without it."}], "members": [{"member": "H", "note": "Its reaction energy is for the product in which AsHC(CH₃)₃ goes to the Sn atom and H to the Ge atom, and its other values are for a path on which AsHC(CH₃)₃ goes to the Ge atom and H to the Sn atom.", "r²SCAN+rVV10": -1.86, "HSE06-D3(BJ)": -1.98, "rev-vdW-DF2": -1.44, "RPBE": -0.69}, {"member": "none", "note": "Its reaction energy is for the product in which AsHC(CH₃)₃ goes to the Sn atom and H to the Ge atom, and its other values are for a path on which AsHC(CH₃)₃ goes to the Ge atom and H to the Sn atom.", "r²SCAN+rVV10": -1.79, "HSE06-D3(BJ)": -1.91, "rev-vdW-DF2": -1.38, "RPBE": -0.53}], "agreement": {"margin": 0.03, "all methods but RPBE": {"on_each_member's_sign": {"agree": 2, "disagree": 0}, "on_each_pair's_order": {"agree": 1, "disagree": 0}}, "all methods": {"on_each_member's_sign": {"agree": 2, "disagree": 0}, "on_each_pair's_order": {"agree": 1, "disagree": 0}}, "HSE06-D3(BJ) against r²SCAN+rVV10": {"on_each_member's_sign": {"agree": 2, "disagree": 0}, "on_each_pair's_order": {"agree": 1, "disagree": 0}, "mean_difference": -0.12, "mean_absolute_difference_as_percent_of_the_mean_size": 6.6, "mean_absolute_difference_in_changes_between_members_as_percent_of_their_mean_size": 0.0}, "rev-vdW-DF2 against r²SCAN+rVV10": {"on_each_member's_sign": {"agree": 2, "disagree": 0}, "on_each_pair's_order": {"agree": 1, "disagree": 0}, "mean_difference": 0.415, "mean_absolute_difference_as_percent_of_the_mean_size": 22.7, "mean_absolute_difference_in_changes_between_members_as_percent_of_their_mean_size": 14.3}, "RPBE against r²SCAN+rVV10": {"on_each_member's_sign": {"agree": 2, "disagree": 0}, "on_each_pair's_order": {"agree": 1, "disagree": 0}, "mean_difference": 1.22, "mean_absolute_difference_as_percent_of_the_mean_size": 66.6, "mean_absolute_difference_in_changes_between_members_as_percent_of_their_mean_size": 128.6}}}]}